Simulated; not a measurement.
{"series": "Exchange of Cl in RuCl3 with a co-reactant, in the gas", "what_changes": "the co-reactant", "about": "These values are gathered from the members' own records, and the series may have further members that aren't given here. A pair of members is compared in the methods that have both. The methods disagree on it if two put it in opposite orders, each by more than any stated margin, and it's otherwise too close to tell if one is within that margin. Signs are counted likewise. A percentage is null where the mean size is within the margin. Agreement between methods doesn't show that they're right.", "quantities": [{"quantity": "the reaction's enthalpy at 298 K, in kJ/mol", "methods_and_checks": ["Single points, in Gaussian bases, on PBE0-D3(BJ) structures, with shared vibrational and spin–orbit terms. CCSD(T) is in a triple-zeta basis, with MP2's correction to quadruple zeta. A member may never have been made. The check that follows covers only the members that are marked as within it. On 30 measured exchange enthalpies (nearly all the mean, per ligand, of replacing all of a centre's halides, methyls or hydrides with HF or water), ωB97M-V is off by a mean of 5 kJ/mol (11%), and passes the marks that were set beforehand."], "members": [{"member": "H2, which leaves H on the centre and gives H–Cl", "note": "The DFT code warned of RuCl3 in CCSD(T) (reference not lowest), so that method's value is less sure.", "ωB97M-V": 2.6, "PBE0-D3(BJ)": 9.3, "r²SCAN-D4": 30.8, "ωB97M(2)": 12.2, "CCSD(T)": 2.7}, {"member": "SiH4, which leaves H on the centre and gives SiH3–Cl", "note": "The DFT code warned of RuCl3 in CCSD(T) (reference not lowest), so that method's value is less sure.", "ωB97M-V": -71.3, "PBE0-D3(BJ)": -62.5, "r²SCAN-D4": -46.6, "ωB97M(2)": -59.7, "CCSD(T)": -70.0}, {"member": "NH3, which leaves NH2 on the centre and gives H–Cl", "note": "In ωB97M-V the quartet of RuCl2(NH2) is only 17 kJ/mol higher, which is too little to be sure of its spin. The DFT code warned of RuCl3 in CCSD(T) (reference not lowest), so that method's value is less sure.", "ωB97M-V": 25.6, "PBE0-D3(BJ)": 35.9, "r²SCAN-D4": 47.5, "ωB97M(2)": 20.8, "CCSD(T)": 28.0}], "agreement": {"margin": 4.0, "all methods": {"on_each_member's_sign": {"agree": 2, "disagree": 0, "too_close_to_tell": 1}, "on_each_pair's_order": {"agree": 3, "disagree": 0}}, "PBE0-D3(BJ) against ωB97M-V": {"on_each_member's_sign": {"agree": 2, "disagree": 0, "too_close_to_tell": 1}, "on_each_pair's_order": {"agree": 3, "disagree": 0}, "mean_difference": 8.6, "mean_absolute_difference_as_percent_of_the_mean_size": 25.9, "mean_absolute_difference_in_changes_between_members_as_percent_of_their_mean_size": 3.7}, "r²SCAN-D4 against ωB97M-V": {"on_each_member's_sign": {"agree": 2, "disagree": 0, "too_close_to_tell": 1}, "on_each_pair's_order": {"agree": 3, "disagree": 0}, "mean_difference": 24.9, "mean_absolute_difference_as_percent_of_the_mean_size": 75.2, "mean_absolute_difference_in_changes_between_members_as_percent_of_their_mean_size": 6.5}, "ωB97M(2) against ωB97M-V": {"on_each_member's_sign": {"agree": 2, "disagree": 0, "too_close_to_tell": 1}, "on_each_pair's_order": {"agree": 3, "disagree": 0}, "mean_difference": 5.47, "mean_absolute_difference_as_percent_of_the_mean_size": 26.1, "mean_absolute_difference_in_changes_between_members_as_percent_of_their_mean_size": 16.9}, "CCSD(T) against ωB97M-V": {"on_each_member's_sign": {"agree": 2, "disagree": 0, "too_close_to_tell": 1}, "on_each_pair's_order": {"agree": 3, "disagree": 0}, "mean_difference": 1.27, "mean_absolute_difference_as_percent_of_the_mean_size": 3.8, "mean_absolute_difference_in_changes_between_members_as_percent_of_their_mean_size": 2.4}}}, {"quantity": "the saddle point's enthalpy over the separate reactants at 298 K, in kJ/mol", "methods_and_checks": ["Single points, in Gaussian bases, on PBE0-D3(BJ) structures, with shared vibrational and spin–orbit terms. CCSD(T) is in a triple-zeta basis, with MP2's correction to quadruple zeta. A member may never have been made. The check that follows covers only the members that are marked as within it. A check on 9 measured activation energies (of β-hydride elimination from alkyls of B, Al and Ga, and of the decay of SiH4, Si2H6 and GeH4) missed its marks, as only 5 gave a saddle in PBE0. With ωB97M-V added for such saddles, 9 of the same cases give one, and ωB97M-V is off by a mean of 10 kJ/mol (6.3%), and most on Si2H6, whose saddle lies under its products. Its changes between like molecules are 83% off, and too few are clear for a verdict. Any complex of the two reactants isn't calculated here. Where a Lewis acid meets a base such as NH3 or H2O, the barrier from their complex can be higher by 100 kJ/mol or more."], "members": [{"member": "H2, which leaves H on the centre and gives H–Cl", "note": "Oxidative addition followed by reductive elimination, a common path on a centre with d electrons to spare, wasn't searched. The DFT code warned of RuCl3 in CCSD(T) (reference not lowest), so that method's value is less sure.", "ωB97M-V": 65.6, "PBE0-D3(BJ)": 43.5, "r²SCAN-D4": 29.8, "ωB97M(2)": 57.0, "CCSD(T)": 46.9}, {"member": "SiH4, which leaves H on the centre and gives SiH3–Cl", "note": "The saddle lies below the separate reactants, which first bind to each other. Oxidative addition followed by reductive elimination, a common path on a centre with d electrons to spare, wasn't searched. The DFT code warned of RuCl3 in CCSD(T) (reference not lowest), so that method's value is less sure.", "ωB97M-V": -14.5, "PBE0-D3(BJ)": -27.4, "r²SCAN-D4": -32.0, "ωB97M(2)": -17.0, "CCSD(T)": -23.3}], "agreement": {"margin": 4.0, "all methods": {"on_each_member's_sign": {"agree": 2, "disagree": 0}, "on_each_pair's_order": {"agree": 1, "disagree": 0}}, "PBE0-D3(BJ) against ωB97M-V": {"on_each_member's_sign": {"agree": 2, "disagree": 0}, "on_each_pair's_order": {"agree": 1, "disagree": 0}, "mean_difference": -17.5, "mean_absolute_difference_as_percent_of_the_mean_size": 43.7, "mean_absolute_difference_in_changes_between_members_as_percent_of_their_mean_size": 11.5}, "r²SCAN-D4 against ωB97M-V": {"on_each_member's_sign": {"agree": 2, "disagree": 0}, "on_each_pair's_order": {"agree": 1, "disagree": 0}, "mean_difference": -26.6, "mean_absolute_difference_as_percent_of_the_mean_size": 66.5, "mean_absolute_difference_in_changes_between_members_as_percent_of_their_mean_size": 22.8}, "ωB97M(2) against ωB97M-V": {"on_each_member's_sign": {"agree": 2, "disagree": 0}, "on_each_pair's_order": {"agree": 1, "disagree": 0}, "mean_difference": -5.55, "mean_absolute_difference_as_percent_of_the_mean_size": 13.9, "mean_absolute_difference_in_changes_between_members_as_percent_of_their_mean_size": 7.6}, "CCSD(T) against ωB97M-V": {"on_each_member's_sign": {"agree": 2, "disagree": 0}, "on_each_pair's_order": {"agree": 1, "disagree": 0}, "mean_difference": -13.7, "mean_absolute_difference_as_percent_of_the_mean_size": 34.3, "mean_absolute_difference_in_changes_between_members_as_percent_of_their_mean_size": 12.4}}}]}